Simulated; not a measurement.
{"formula": "Cs4Au7Sn2", "space_group": "R-3m", "property": "Mössbauer parameters", "of": {"nucleus": "119Sn"}, "method": {"name": "r²SCAN", "program": "dft", "known_error": "In our tests its isomer shifts missed 27 measured ones by 0.12 mm/s on average, and its splittings were typically a quarter off, and too large for tin(II)."}, "notes": ["The parameters are for atoms at rest. Velocities are for the γ ray of 23.87 keV. The splitting has the sign of eQVzz, for the excited level's tabulated quadrupole moment Q of −132 mb (Stone, IAEA, INDC(NDS)-0833, 2021).", "The isomer shift is against CaSnO₃ or SnO₂, from the density at the nucleus by a straight line that is fitted to the measured shifts of 27 sites. How well it ranks similar crystals hasn't been tested.", "Spin–orbit coupling is left out, which can move the gradients at and beside Au and Sn. In our tests it moved some heavy elements' by next to nothing, and Bi's in Bi₂Se₃ by over half."], "structure": {"cell": {"a": 6.931, "c": 29.582}, "sites": [["Cs", "6c", 0, 0, 0.1865], ["Cs", "6c", 0, 0, 0.3149], ["Au", "3a", 0, 0, 0], ["Au", "18h", 0.1355, 0.8645, 0.0763], ["Sn", "6c", 0, 0, 0.4496]], "relaxed_in": "r²SCAN", "starting_structure": "a measured one from the Crystallography Open Database"}, "values": {"sites": {"Sn": {"isomer_shift_mm_per_s": 1.84, "quadrupole_splitting_mm_per_s": -0.59, "Vzz_1e21_V_per_m2": 7.17, "asymmetry": 0, "Vzz_axis": "along c"}}}, "ground_state": {"method": "r²SCAN", "program": "dft", "energy_above_hull_meV_per_atom": 0, "magnetic_order": "none"}, "notes_on_the_results": {"notes": ["By Löwdin's projections, Sn's valence shell holds 1.49 s and 2.94 p electrons, of which the p orbital along the axis of Vzz holds 0.89 electrons, and the two across it 1.03 each on average. These counts move charge from anions to cations, so they compare only between sites with like neighbours, and to about 0.03 electron. In our tests an imbalance of under 0.2 electron followed the gradient poorly. In a few test crystals an s electron was worth about +3.6 mm/s of shift, and a p electron −0.4."]}, "run_times": {"this_property": ["r²SCAN single point with electric field gradients (13 atoms, 500 k-points): 15 s on 16 vCPUs (AMD EPYC).", "r²SCAN single point with electric field gradients (13 atoms, 196 k-points): 26 s on 4 vCPUs (AMD EPYC).", "r²SCAN single point (13 atoms, 196 k-points): 40 s on 4 vCPUs (AMD EPYC).", "Together these used 8.4 vCPU-minutes."]}}